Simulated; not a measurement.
{"formula": "CsGaSe3", "space_group": "P2_1/c", "property": "point defect", "of": {"defect": "Cs vacancy"}, "method": {"name": "HSE06 supercell at one k-point, with the atoms held where r²SCAN+rVV10 left them after a search in PBEsol, and corrected for its size", "program": "VASP 6.6.1, with our DFT code for the band gap and the permittivities, and pydefect 0.10.1 for the correction", "known_error": "This sort of defect wasn't checked systematically, but donors' levels deeper than 0.1 eV were 0.3 eV from measured ones on average, and anion vacancies' 0.5 eV; it binds localised holes less deeply than our study in r²SCAN, by up to 2 eV in the widest gaps."}, "notes": ["Charges from +3 to −1 were calculated, in a supercell of 60 atoms whose images lie 11.4 Å apart. There, at one mean-value k-point, away from Γ, VASP relaxed eleven defect structures with PBEsol, and then, with r²SCAN+rVV10, the best at each charge that the defect held. A relaxation stops, often at its first step in the second functional, once it is predicted to gain under 4 meV more in the first or 8 meV in the second, and that gain is counted. One that runs out of steps may have up to 50 meV left. The size correction (after Kumagai and Oba) uses a static permittivity of 6.8 to 10.6 by axis.", "The remaining notes are on the crystal's structure and ground state.", "The gap in r²SCAN+rVV10 is typically 20 to 30% too narrow, by our tests."], "caution": "Some of these results are doubtful; see the notes after them.", "structure": {"cell": {"a": 7.633, "b": 12.934, "c": 6.677, "beta": 105.87}, "sites": [["Cs", "4e", 0.2432, 0.0803, 0.2081], ["Ga", "4e", 0.321, 0.7268, 0.3588], ["Se", "4e", 0.0508, 0.6757, 0.8632], ["Se", "4e", 0.2112, 0.5747, 0.153], ["Se", "4e", 0.5025, 0.6702, 0.6908]], "relaxed_in": "r²SCAN+rVV10", "starting_structure": "a measured one from the Crystallography Open Database"}, "values": {"host_band_gap_eV": 2.73, "stable_charges": [0, -1], "further_charges_may_be_stable": true, "transition_levels": [{"charges": "0/-1", "above_valence_band_eV": null, "below_conduction_band_eV": null}]}, "ground_state": {"method": "r²SCAN+rVV10", "program": "our DFT code", "energy_above_hull_meV_per_atom": 5, "magnetic_order": "none"}, "notes_on_the_results": {"notes": ["VASP then ran HSE06 on three of the defect's structures and on the perfect cell, with the atoms held. Those are the states that were stable in r²SCAN or might become so, and the hybrid hasn't tested any other charge. The valence-band top is the perfect cell's highest level, moved by r²SCAN's step from its k-point to the true top, and the gap of 2.7 eV is HSE06's by our DFT code.", "As the Fermi level rises through the gap, the defect's charge goes from 0 to −1. (0/−1) isn't settled: at a charge of 0, the study in r²SCAN, with self-interaction taken out, traps its hole, and the hybrid binds it less than that study does, and by under 0.6 eV if at all, on a structure from that study. It isn't known whether the defect can turn positive.", "Counting from the valence-band top, the study from r²SCAN+rVV10's energies, in the same gap, has (0/−1) at 0.65 eV. That study's energy at a charge of 0 isn't plain r²SCAN's, whose self-interaction tends to spread a carrier. The trapped hole's energy is taken from its orbital, as calculated in the same structure without that carrier.", "At a charge of −1, its 12 nearest Se (at first 3.65 to 4.27 Å away) move by under 0.05 Å on average, and its nearest Ga (at first 3.96 Å away) moves about 0.2 Å inwards.", "With self-interaction taken out, the study in r²SCAN traps a hole 0.65 eV from the valence-band top, at a charge of 0. Methods can differ by half an eV or more on such a carrier, even on one structure.", "These further numbers aren't settled. A state at a charge of 0 isn't counted, since a carrier is bound less than in r²SCAN with its self-interaction taken out. If it is counted, then by HSE06's own states, at 0 and −1, (0/−1) lies 0.30 eV above the valence-band top. The energy of so spread a hole depends on the cell. At its one k-point, the perfect crystal's highest filled level lies 0.05 eV below the valence-band top, and the hole gains up to 0.07 eV by exchange with itself.", "No starting structure put a second hole into the first one's distortion, so a state with two may lie lower than any here, which would deepen its level or add one.", "HSE06 often makes so wide a gap too narrow, by a few tenths of an eV or, in the widest, by over 2 eV, so levels may lie further from one edge or both than is given, and one just inside the true gap may be missed."]}, "run_times": {"this_property": ["Our DFT code, r²SCAN single point (20 atoms, 20 k-points): 20 s on 4 vCPUs (AMD EPYC).", "Our DFT code, r²SCAN single point (20 atoms, 60 k-points): 9 s on 16 vCPUs (AMD EPYC).", "Our DFT code, r²SCAN single point with band energies, 4 runs (20 atoms): from 15 s (20 k-points, bands at 27 k-points) to 37 s (40 k-points, bands at 4 k-points) on 16 vCPUs, summing to 91 s.", "Our DFT code, HSE06 single point with band energies (20 atoms, 18 k-points, bands at 3 k-points): 3.3 min on 32 vCPUs (Intel Xeon).", "Our DFT code, r²SCAN DFPT Γ-point phonons, permittivity and Born charges with their ground state (20 atoms, 32 k-points, further k-points of its own for the field's response): 3.2 min on 16 vCPUs (Intel Xeon).", "pydefect, finite-size charge corrections, 22 runs: 2 to 6 s each on 4 vCPUs, summing to 76 s.", "Its runs, timed or not, include those on the perfect crystal, and the semilocal search for the defect's structures."]}}